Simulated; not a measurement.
{"formula": "Li2Pd3B", "space_group": "P4_332", "property": "sound speeds, the Debye temperature, and rough estimates of the thermal conductivity", "method": {"name": "Christoffel's equation for sound, starting from the crystal as relaxed in optB88-vdW", "program": "VASP 6.6.1", "run_in": "optB88-vdW", "by_quantity": ["Debye temperature, longitudinal speed of sound, transverse speed of sound: optB88-vdW, from the elastic constants"], "in_general": "The elastic constants, from strained cells in the ground state's own method, give the speeds and the Debye temperature. Cahill's model gives the conductivity of a glass, and Slack's formula a rough one for the crystal, with no scattering calculated and the anharmonicity guessed from Poisson's ratio. In our test on 51 measured crystals, with r²SCAN's elastic constants, Slack's was typically off by a factor of 2.6, either way. The ground state's own program gives the stresses. Our own scripts fit the elastic constants to them, and apply the published formulas."}, "caution": "Some of these results are doubtful; see the notes after them.", "values": {"longitudinal_sound_speed_of_a_polycrystal_in_km/s": 4.68, "shear_sound_speed_of_a_polycrystal_in_km/s": 2.0, "Debye_mean_of_the_sound_speeds_in_km/s": 2.22, "highest_sound_speed_in_any_direction_in_km/s": 4.99, "lowest_sound_speed_in_any_direction_in_km/s": 1.42, "acoustic_impedance_of_a_polycrystal_in_MRayl": 33.8, "Debye_temperature_from_the_elastic_constants_in_K": 280, "least_lattice_thermal_conductivity_at_300_K_by_Cahill's_model_in_W/(m_K)": 0.79, "lattice_thermal_conductivity_at_300_K_by_Slack's_formula_in_W/(m_K)": null}, "structure": {"cell": {"a": 6.814}, "sites": [["Li", "8c", 0.4459, 0.4459, 0.4459], ["Pd", "12d", 0.125, 0.6938, 0.5562], ["B", "4a", 0.125, 0.125, 0.125]], "relaxed_in": "optB88-vdW", "starting_structure": "a measured one from the Crystallography Open Database"}, "notes_on_the_results": {"notes": ["Sound, from the elastic constants by VASP's optB88-vdW: in a polycrystal 4.68 km/s lengthwise and 2.00 in shear, from a bulk modulus of 119 GPa, a shear modulus of 28.8 GPa and a density of 7.22 g/cm³. Its acoustic impedance is 33.8 MRayl.", "The three waves' speeds in km/s are 4.39, 2.51 and 2.51 along a. Over all directions they range from 1.42 to 4.99.", "Debye temperature: 280 K, from a mean speed of 2.22 km/s, which is over the single crystal's directions and weights the slowest waves most.", "Cahill's model gives 0.79 W/(m K) at 300 K for the conductivity that its lattice would have as a glass, which is roughly the least that it could have.", "In optB88-vdW it is a metal, whose electrons carry and scatter heat, so Slack's estimate is left out.", "A strain moves atoms by up to 0.11 Å, so a constant may depend on the strain's size."]}, "run_times": {"this_calculation": ["The learned potential PET-OMat, finite-difference Hessian to precondition DFT's relaxation, 3 runs (24 atoms): 8 to 10 s each on 4 vCPUs, summing to 28 s.", "VASP, optB88-vdW relaxation in a fixed cell for the elastic constants, 3 runs (24 atoms, 9×9×9 k-mesh): from 6.1 min (2 steps) to 1.7 h (8 steps) on 32 vCPUs, summing to 3.1 h.", "VASP, optB88-vdW single point for the elastic constants (24 atoms, 9×9×9 k-mesh): 3.3 min on 32 vCPUs (AMD EPYC).", "Together these used 100 vCPU-hours."]}}